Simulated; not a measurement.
{"formula": "Sc4HfAs5", "space_group": "Immm", "property": "optical response and colour of a metal", "method": {"name": "r²SCAN", "program": "dft", "known_error": "In our tests on 21 metals, its reflectance near 633 nm missed the measured one by 4 percentage points in the median, but by 19 to 28 in copper, TiN and AuAl₂, and in an earlier test by 38 in VN."}, "notes": ["The spectrum is that of independent particles, without local fields or spin–orbit coupling. The free electrons' damping isn't calculated, but taken as 0.1 eV. The transitions between bands are smeared by 0.1 eV, and their lifetimes, which would smooth peaks and dips, are left out.", "A reflectance is a flat surface's at normal incidence, and the colour is that of its mirror reflection in daylight. They and ε are means over polarisations. The film is free-standing and has that mean ε, and the sunlight is AM1.5G. The sphere is far smaller than the wavelength, and a value for a range is a mean over photon energy.", "The lowest plasmon is taken as the first energy at which ε₁ rises through zero with an ε₂ under 2, or under 5 if that zero is sharp. The strongest peak of energy loss can lie far higher. Over 8 eV ε₁ often grazes zero, so the plasmon can be many eV wide, and another zero could have counted. Its energy hasn't been tested against measurement."], "structure": {"cell": {"a": 3.853, "b": 5.448, "c": 19.295}, "sites": [["Sc", "4i", 0, 0, 0.2001], ["Sc", "4i", 0, 0, 0.3991], ["Hf", "2a", 0, 0, 0], ["As", "2d", 0.5, 0, 0.5], ["As", "4j", 0.5, 0, 0.099], ["As", "4j", 0.5, 0, 0.3]], "relaxed_in": "r²SCAN", "starting_structure": "a calculated one from the Alexandria database"}, "values": {"unscreened_plasma_energy_of_free_electrons_eV": 3.46, "least_unscreened_plasma_energy_over_polarisations_eV": 2.89, "polarisation_of_plasmon_and_onset": "along b", "lowest_plasmon_eV": 17.78, "interband_onset_eV": null, "reflectance_percent": {"450 nm": 41, "550 nm": 42, "633 nm": 39, "650 nm": 38}, "permittivity_at_633_nm": {"ε1": 11, "ε2": 11}, "interband_ε2": {"0.5 eV": 15, "0.75 eV": 6.9, "1 eV": 7.8, "1.25 eV": 9.1, "1.5 eV": 9.4, "2 eV": 11, "3 eV": 13, "5 eV": 10}, "colour_CIELAB": {"L*": 70, "a*": -2, "b*": 0, "C*": 2}, "sunlight_absorbed_by_an_opaque_piece_percent": 58, "daylight_through_a_10_nm_film_percent": 32, "width_of_hyperbolic_range_eV": 0.0, "absorption_of_a_small_sphere_in_water_um2_per_um3": {"400 to 700 nm": 12, "700 to 1350 nm": 6.9}, "mean_interband_ε2_from_800_to_2500_nm": 8.6}, "ground_state": {"method": "r²SCAN", "program": "dft", "energy_above_hull_meV_per_atom": 3, "magnetic_order": "none"}, "notes_on_the_results": {"notes": ["The free electrons' plasma energy is 3.46 eV (3.7 along a, 3.7 along b and 2.9 along c). The plasmon is given for light polarised along b, where the crystal conducts best. That polarisation's ε₁ first rises through zero at 0.85 eV, but with an ε₂ of 8.4 that is too damped to count as a plasmon. The lowest zero that is sharp, or has little loss, is the plasmon at 17.78 eV.", "Up to 8 eV, the mean ε₂ of the transitions between bands has a local peak of 13 at 2.4 eV. For light polarised along b, the ε₂ of the transitions between bands is already over 1 at 0.3 eV, the lowest energy that is looked at, so no onset is given. A clear window, in which it stays under 1 just above the plasmon, is looked for only where the plasmon lies under 5 eV.", "Between 0.5 and 5 eV, a small sphere of it in water absorbs with its most prominent peak at 0.86 eV, where its cross-section for each volume is 9.8 μm² per μm³ and ε is −3.5 + 8.5i for the polarisation that absorbs most. By 5 eV that cross-section has risen further, to 50. The sphere's plasmon needs ε₁ near −3.5 and a small ε₂.", "From 0.85 eV to 0.94 eV, ε₁ is negative for one polarisation and positive for another, and that is the widest of several such stretches. But to count as hyperbolic it has to be larger in size than ε₂ in both, and no such range is 0.05 eV wide. Within that stretch it comes nearest at 0.90 eV, where ε is −1.7 + 8.5i along a, 2.0 + 8.7i along b and −1.1 + 9.3i along c."]}, "run_times": {"this_property": ["r²SCAN single point with independent-particle optics (10 atoms, 336 k-points, 84-point k-mesh for the optics, 158 bands, k·p interpolation between the k-points): 1.8 min on 4 vCPUs (AMD EPYC)."]}}